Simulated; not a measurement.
{"formula": "CaLa2Se4", "space_group": "I-42d", "property": "lattice thermal conductivity", "of": {"temperature_K": 600}, "method": {"name": "the phonons' Boltzmann equation with three-phonon, four-phonon and isotope scattering, and wave-like tunnelling between branches, on forces from r²SCAN+rVV10", "program": "The DFT code, phono3py 4.13 and FourPhonon 1.3, with our own scripts for the force constants", "known_error": "In our test of r²SCAN near 300 K on 7 crystals with such strongly damped phonons, it was typically a factor of 1.4 from the measured value, and mostly too low."}, "notes": ["The crystal is taken as perfectly ordered, and any mixing of its elements on one kind of site, as in a solid solution, would usually lower the conductivity, and greatly if their masses differ widely.", "The conductivity is a mean over directions, for the perfect lattice as it is at 0 K, whether or not that survives to this temperature.", "The force constants were fitted to the forces in 100 randomly displaced supercells, with Born charges found by perturbation theory with r²SCAN.", "The strongest bonds set the cubic forces' share, which says little of a loosely held atom.", "The carriers' medians are weighted by the heat that each mode carries, and that of the free path needn't be the product of the other two. These medians follow whichever modes still carry the heat, so more scattering can raise them.", "Branches are counted from the lowest at each wavevector.", "The phonons' mesh has 490 wavevectors, and a listed mode's share of the heat is that of all its equivalent wavevectors together. The modes nearest Γ also stand for the longer waves that the mesh misses, so their shares, and those of the lowest frequencies, depend on the mesh. The four-phonon rates are sampled at random, so the lifetime and share of a mode that is scattered mostly that way can be far off.", "Tunnelling between branches is in the conductivity, and is left out of the shares of the heat and of the medians.", "Wavevectors q are in the reciprocal axes of the conventional cell.", "The remaining notes are on the crystal's structure and ground state.", "The gap in r²SCAN+rVV10 is typically 20 to 30% too narrow, by our tests."], "caution": "Some of these results are doubtful; see the notes after them.", "values": {"conductivity_W_per_m_K": 0.86, "conductivity_by_axis_W_per_m_K": {"a": 0.86, "b": 0.86, "c": 0.88}, "isotopically_pure_conductivity_W_per_m_K": 0.87, "conductivity_in_100_nm_grains_W_per_m_K": 0.8, "conductivity_by_axis_within_one_100_nm_grain_W_per_m_K": {"a": 0.78, "b": 0.78, "c": 0.82}, "frequency_below_which_heat_is_carried_in_100_nm_grains_cm-1": {"50%": 48, "90%": 136}, "percent_of_heat_by_the_lowest_three_branches_in_100_nm_grains": 68, "lattice_thermal_diffusivity_mm2_per_s": 0.55, "isochoric_heat_capacity_MJ_per_m3_K": 1.57, "heat_carriers": {"median_free_path_nm": 7.0, "median_speed_km_per_s": 2.1, "median_lifetime_ps": 2.5, "percent_of_heat_capacity_that_carries_half_the_heat": 1.2}, "frequency_below_which_heat_is_carried_cm-1": {"50%": 44, "90%": 133}, "percent_of_heat_by_frequency_cm-1": {"0 to 20": 13, "20 to 40": 30, "40 to 60": 24, "60 to 80": 8, "80 to 100": 6, "100 to 120": 5, "120 to 140": 6, "140 to 160": 3, "over 160": 4}, "percent_of_heat_by_branch": {"1": 25, "2": 23, "3": 23, "4": 2, "5": 1, "6": 1, "7 to 42": 24}, "modes_that_carry_the_most_heat": [{"branch": 3, "at": "q = (1/7, 0, 0)", "equivalent_wavevectors": 4, "frequency_cm-1": 25, "speed_km_per_s": 4.5, "lifetime_ps": 8.1, "percent_of_heat": 4.0}, {"branch": 2, "at": "q = (1/7, 0, 0)", "equivalent_wavevectors": 4, "frequency_cm-1": 12, "speed_km_per_s": 2.1, "lifetime_ps": 30, "percent_of_heat": 3.3}, {"branch": 3, "at": "q = (1/7, 0, 1/5)", "equivalent_wavevectors": 8, "frequency_cm-1": 38, "speed_km_per_s": 4.0, "lifetime_ps": 3.6, "percent_of_heat": 3.2}, {"branch": 1, "at": "q = (1/7, 0, 0)", "equivalent_wavevectors": 4, "frequency_cm-1": 11, "speed_km_per_s": 2.2, "lifetime_ps": 26, "percent_of_heat": 3.0}, {"branch": 1, "at": "q = (1/7, 0, 1/5)", "equivalent_wavevectors": 8, "frequency_cm-1": 20, "speed_km_per_s": 2.1, "lifetime_ps": 10, "percent_of_heat": 2.5}, {"branch": 3, "at": "q = (2/7, 1/7, 1/5)", "equivalent_wavevectors": 16, "frequency_cm-1": 57, "speed_km_per_s": 3.7, "lifetime_ps": 2.4, "percent_of_heat": 2.5}, {"branch": 3, "at": "q = (1/7, 1/7, 1/5)", "equivalent_wavevectors": 8, "frequency_cm-1": 43, "speed_km_per_s": 3.9, "lifetime_ps": 3.4, "percent_of_heat": 2.4}, {"branch": 3, "at": "q = (1/7, 1/7, 0)", "equivalent_wavevectors": 4, "frequency_cm-1": 32, "speed_km_per_s": 4.1, "lifetime_ps": 6.2, "percent_of_heat": 2.3}], "heat_capacity_weighted_anharmonic_linewidth_percent_of_frequency": 4.1, "cubic_forces_at_classical_thermal_displacements_percent_of_harmonic": 23, "four_phonon_percent_of_heat_carrying_phonons_scattering": 15, "tunnelling_percent_of_conductivity": 32}, "structure": {"cell": {"a": 8.986, "c": 9.066}, "sites": [["Ca", "4a", 0, 0, 0], ["La", "8d", 0.3713, 0.25, 0.125], ["Se", "16e", 0.073, 0.18, 0.3025]], "relaxed_in": "r²SCAN+rVV10", "starting_structure": "a calculated one, made by putting other elements into a structure from the Materials Project or the Crystallography Open Database and relaxing it with the learned potential PET-OMat"}, "ground_state": {"method": "r²SCAN+rVV10", "program": "dft", "energy_above_hull_meV_per_atom": 6, "magnetic_order": "none"}, "notes_on_the_results": {"notes": ["The conductivity would be 15% higher without four-phonon scattering, and unchanged in the relaxation-time approximation.", "Our own correction for the longest sound waves, which phono3py's mesh samples poorly, gives 8% of the conductivity.", "The grains' walls are taken to scatter every phonon. The conductivity in grains includes 0.27 W/(m K) of tunnelling, which was calculated again with the walls' scattering added to the modes' widths. The values by axis within one grain include tunnelling.", "Tunnelling isn't calculated again for the mean values without four-phonon scattering and with one isotope of each element, but is held at 0.27 W/(m K).", "By the fitted force constants, the lowest optical mode at Γ is 78 cm⁻¹, with 55% of its kinetic energy on La, 25% on Ca and 20% on Se; and the lowest mode of the waves that double the cell, at q = (1/2, 0, 1/2), is 49 cm⁻¹, moving the atoms mostly perpendicular to c, with 54% of its kinetic energy on La and 43% on Se. A mode can be low because its atoms are heavy, so these shares needn't show which atom is held most loosely.", "At 600 K its phonons are strongly damped. Heat then also shifts their frequencies, which is left out, and can change the value by a third or more.", "A separate calculation of its harmonic spectrum, by frozen waves, found no imaginary mode at its own wavevectors."]}, "run_times": {"this_property": ["Drawing of randomly displaced supercells: 2 s on 4 vCPUs (AMD EPYC).", "r²SCAN+rVV10 single point, 104 runs: from 14 s (42 atoms, 2×2×2 k-mesh) to 66 s (70 atoms, 12 k-points) on 16 vCPUs, summing to 50 min.", "r²SCAN DFPT permittivity and Born charges with their ground state (14 atoms, 45 k-points, further k-points of its own for the field's response): 37 s on 16 vCPUs (AMD EPYC).", "phono3py and FourPhonon, phonon Boltzmann transport with three-phonon scattering and randomly sampled four-phonon processes, after a fit of force constants to given forces (14 atoms, 490 three-phonon q-points): 4.7 min on 16 vCPUs (AMD EPYC).", "Together these used 15 vCPU-hours."]}}